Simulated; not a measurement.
{"formula": "ScCo", "space_group": "Pm-3m", "property": "optical response and colour of a metal", "method": {"name": "r²SCAN", "program": "dft", "known_error": "In our tests on 21 metals, its reflectance near 633 nm missed the measured one by 4 percentage points in the median, but by 19 to 28 in copper, TiN and AuAl₂, and in an earlier test by 38 in VN."}, "notes": ["The spectrum is that of independent particles, without local fields or spin–orbit coupling. The free electrons' damping isn't calculated, but taken as 0.1 eV. The transitions between bands are smeared by 0.1 eV, and their lifetimes, which would smooth peaks and dips, are left out.", "A reflectance is a flat surface's at normal incidence, and the colour is that of its mirror reflection in daylight. They and ε are means over polarisations. The film is free-standing and has that mean ε, and the sunlight is AM1.5G. The sphere is far smaller than the wavelength, and a value for a range is a mean over photon energy. The dip is the lowest clear local minimum from 390 to 750 nm, and its place is only rough.", "These are the figures of the magnetic order that is given, and can change much with that order. The plasma energy and colour can be far off if the moments are false. Its magnetic order, with its orbitals, has less symmetry than the structure, and so adds to any difference between polarisations. Domains, or warmth, would average that part out.", "The lowest plasmon is taken as the first energy at which ε₁ rises through zero with an ε₂ under 2, or under 5 if that zero is sharp. The strongest peak of energy loss can lie far higher. Over 8 eV ε₁ often grazes zero, so the plasmon can be many eV wide, and another zero could have counted. Its energy hasn't been tested against measurement.", "The remaining notes are on the crystal's structure and ground state.", "r²SCAN can give a metal moments that are too large, or that the real one lacks, and can choose the wrong order."], "caution": "The crystal's structure or ground state is in some doubt; see the notes after the results.", "structure": {"cell": {"a": 3.138}, "sites": [["Sc", "1a", 0, 0, 0], ["Co", "1b", 0.5, 0.5, 0.5]], "relaxed_in": "r²SCAN", "starting_structure": "a measured one from the Crystallography Open Database"}, "values": {"unscreened_plasma_energy_of_free_electrons_eV": 3.5, "polarisation_of_plasmon_and_onset": "in the direction in which the crystal conducts best", "lowest_plasmon_eV": 13.72, "interband_onset_eV": null, "reflectance_percent": {"450 nm": 48, "550 nm": 49, "633 nm": 49, "650 nm": 50}, "permittivity_at_633_nm": {"ε1": 4.3, "ε2": 18}, "dip_in_reflectance": {"wavelength_nm": 600, "reflectance_percent": 46}, "interband_ε2": {"0.5 eV": 7.9, "0.75 eV": 20, "1 eV": 30, "1.25 eV": 27, "1.5 eV": 24, "2 eV": 17, "3 eV": 18, "5 eV": 11}, "colour_CIELAB": {"L*": 75, "a*": -2, "b*": 0, "C*": 2}, "sunlight_absorbed_by_an_opaque_piece_percent": 48, "daylight_through_a_10_nm_film_percent": 24, "width_of_hyperbolic_range_eV": null, "absorption_of_a_small_sphere_in_water_um2_per_um3": {"400 to 700 nm": 13, "700 to 1350 nm": 4.6}, "mean_interband_ε2_from_800_to_2500_nm": 23}, "ground_state": {"method": "r²SCAN", "program": "dft", "energy_above_hull_meV_per_atom": 0, "magnetic_order": "antiferromagnetic"}, "notes_on_the_results": {"notes": ["The free electrons' plasma energy is 3.50 eV (3.6 along a, 3.6 along b and 3.3 along c). The plasmon is given for light polarised in the direction in which the crystal conducts best. That polarisation's ε₁ first rises through zero at 0.62 eV, but with an ε₂ of 9.9 that is too damped to count as a plasmon. The lowest zero that is sharp, or has little loss, is the plasmon at 13.72 eV.", "Up to 8 eV, the mean ε₂ of the transitions between bands has local peaks of 30 at 1.1 eV, 21 at 2.4 eV and 4.2 at 7.4 eV. For light polarised in the direction in which the crystal conducts best, the ε₂ of the transitions between bands is already over 1 at 0.3 eV, the lowest energy that is looked at, so no onset is given. A clear window, in which it stays under 1 just above the plasmon, is looked for only where the plasmon lies under 5 eV.", "The absorption of a small sphere of it in water has no strong, clear peak between 0.5 and 5 eV, but rises to 48 μm² per μm³ by 5 eV. The sphere's plasmon needs ε₁ near −3.5 and a small ε₂.", "From 3.44 eV to 4.27 eV, ε₁ is negative for one polarisation and positive for another, and that is the widest of several such stretches. But to count as hyperbolic it has to be larger in size than ε₂ in both, and no such range is 0.05 eV wide. Within that stretch it comes nearest at 3.68 eV, where ε is −7.0 + 15i along c and 1.1 + 14i along b.", "The order of its spins splits polarisations that the structure makes alike, so its contrast between polarisations and any hyperbolic range may owe something to that order, and aren't given as values.", "The remaining notes are on the crystal's structure and ground state.", "In its magnetic order, a distortion strains the crystal by up to 1.5%, which is averaged out in the structure that is given."]}, "run_times": {"this_property": ["r²SCAN single point with independent-particle optics (4 atoms, 3,456 k-points, 40 empty bands, spin-polarised): 8.0 min on 4 vCPUs (AMD EPYC)."]}}